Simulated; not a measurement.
{"formula": "PdPtCuSn", "space_group": "I-4m2", "property": "relaxed structure and formation energy", "method": {"name": "r²SCAN", "program": "our DFT code", "known_error": "On alloys and other crystals with few anions or none in our tests, it missed measured formation enthalpies by 0.05 eV per atom and volumes by 1.5% on average. Its competing phases and elements may have used any of our builds. Put on one zero, their energies agreed within 0.13 meV per atom in nine of ten, but about one magnetic run in fifty ended in another state."}, "notes": ["A learned potential took the relaxation's first steps, and DFT finished it. No distortion of lower symmetry was looked for, except any that an order of spins or orbitals brings, so the crystal may be unstable against one.", "The values with spin–orbit coupling rest on a further run, with no atom moved. All the others leave it out. In our tests on six compounds, our DFT code and VASP differed by 0.01 eV per atom on average in the coupling's effect on the formation energy.", "The hull is built from a list of measured and predicted phases of these elements, in the same method. Most of those were relaxed by a learned potential and then loosely by DFT, which in a few left the potential's cell as it was.", "In our tests the cohesive energies of 22 transition metals missed by 0.4 eV per atom on average, and a compound carries its elements' errors in proportion.", "The states at the Fermi level are averaged over about 0.1 eV.", "The formation energy is relative to fcc Pd (ferromagnetic in r²SCAN, unlike the real metal; the moments lower that metal by about 10 meV per Pd atom), fcc Pt, fcc Cu and grey Sn.", "Our list of phases has no other structure of this formula, so none was compared.", "r²SCAN puts grey tin, the reference for Sn, about 0.1 eV per atom too far below white tin, the metal (against the real difference in Mehl et al., arXiv:2010.07168). So a metal's formation energy can be about 0.1 eV too high for each Sn atom, as our fit to measured intermetallics also finds, with a wide scatter. That changes its energy above the hull only where elemental Sn is a competing phase."], "structure": {"cell": {"a": 4.052, "c": 7.508}, "sites": [["Pd", "2a", 0, 0, 0], ["Pt", "2b", 0, 0, 0.5], ["Cu", "2c", 0, 0.5, 0.25], ["Sn", "2d", 0, 0.5, 0.75]], "relaxed_in": "r²SCAN", "before_relaxation": {"source": "a calculated one from the Alexandria database", "space_group": "I-4m2", "cell": {"a": 4.135, "c": 7.451}, "sites": [["Pd", "2a", 0, 0, 0], ["Pt", "2b", 0, 0, 0.5], ["Cu", "2c", 0, 0.5, 0.25], ["Sn", "2d", 0, 0.5, 0.75]]}}, "values": {"formation_energy_eV_per_atom": -0.383, "energy_above_hull_meV_per_atom": 38, "cohesive_energy_eV_per_atom": 4.62, "band_gap_eV": 0.0, "states_at_fermi_level_per_eV_per_atom": 0.32, "unenhanced_sommerfeld_coefficient_mJ_per_K2_per_mol_of_atoms": 0.76, "density_g_per_cm3": 13.03, "volume_Å3_per_atom": 15.41, "magnetic_order": "none", "formation_energy_with_spin_orbit_eV_per_atom": -0.364, "band_gap_with_spin_orbit_eV": 0.0, "states_at_fermi_level_with_spin_orbit_per_eV_per_atom": 0.32, "dimensions_of_bonding": 3, "is_polar": false, "nearest_neighbours_Å": {"Pd–Cu": 2.76, "Pd–Sn": 2.76, "Pt–Cu": 2.76}, "neighbours": {"Pd": "4 Cu at 2.76 Å, 4 Sn at 2.76 Å and 4 Pt at 2.87 Å [cuboctahedron]", "Pt": "4 Cu at 2.76 Å, 4 Sn at 2.76 Å and 4 Pd at 2.87 Å [cuboctahedron]", "Cu": "4 Pd at 2.76 Å, 4 Pt at 2.76 Å and 4 Sn at 2.87 Å [cuboctahedron]", "Sn": "4 Pd at 2.76 Å, 4 Pt at 2.76 Å and 4 Cu at 2.87 Å [cuboctahedron]"}, "lowest_mixture_of_other_formulas": [{"formula": "PtCu3", "space_group": "Pm-3m", "share_of_atoms": 0.333, "formation_energy_eV_per_atom": -0.158, "structure_is_from": "the Materials Project"}, {"formula": "Pd3Sn", "space_group": "Pm-3m", "share_of_atoms": 0.333, "formation_energy_eV_per_atom": -0.5, "structure_is_from": "the Materials Project"}, {"formula": "PtSn", "space_group": "P6_3/mmc", "share_of_atoms": 0.333, "formation_energy_eV_per_atom": -0.607, "structure_is_from": "the Materials Project"}], "energy_above_that_mixture_meV_per_atom": 38}, "notes_on_the_results": {"notes": ["No lower state came from starting with parallel or opposed spins."]}, "run_times": {"relaxation_and_ground_state": ["The learned potential PET-MAD, first guess at the structure, which DFT may not use (4 atoms): 12 s on 4 vCPUs (AMD EPYC).", "Our DFT code, r²SCAN single point, 8 runs: from 6 s (4 atoms, 128 k-points, spin-polarised) to 29 s (8 atoms, 288 k-points, spin-polarised, light settings) on 4 vCPUs (AMD EPYC), summing to 1.8 min.", "Our DFT code, r²SCAN relaxation (4 atoms, 600 k-points, 6 steps): 14 s on 4 vCPUs (AMD EPYC).", "Our DFT code, r²SCAN relaxation (4 atoms, 3,456 k-points, 4 steps): 12 s on 16 vCPUs (AMD EPYC).", "Our DFT code, r²SCAN single point with band energies (4 atoms, 800 k-points, bands at 301 k-points): 18 s on 4 vCPUs (AMD EPYC).", "Our DFT code, r²SCAN single point with density of states (4 atoms, 14×14×14 k-mesh): 22 s on 4 vCPUs (AMD EPYC).", "Our DFT code, r²SCAN+SOC single point with density of states (4 atoms, 14×14×14 k-mesh): 26 s on 16 vCPUs (AMD EPYC).", "Together these used 22 vCPU-minutes."]}}